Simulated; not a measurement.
{"material": "amorphous Sc₂O₃", "defect": "interstitial Cl", "method": "These results are calculated by density functional theory, in the hybrid HSE06 unless a key names another functional. The film is modelled by 6 periodic cells, with no surface, which were chosen from 11 for a low energy and a wide gap. First the learned potential PET-MAD-S 1.6 quenched them from the melt at about 300 K/ps, with springs to keep hot anions from pairing. r²SCAN then aged each by keeping whichever of over 100 local disturbances lowered it, and r²SCAN+rVV10 relaxed it to zero stress. Plain r²SCAN then relaxed its atoms once more. Each site is a random hollow of a cell. The film only relaxes about the defect, and isn't melted or annealed with it, so an impurity that was there during growth may be bonded otherwise. The search can move the defect by a bond or more, and to another place at each charge. Our plane-wave PAW DFT code relaxed each charge at fixed volume and spin, first in r²SCAN (500 eV) from distorted starts and from the neighbouring charges' structures, and then in HSE06 (450 eV) from the best of those, at Γ. Spin–orbit coupling and zero-point motion are left out. Charged cells have Kumagai and Oba's correction, and vertical levels that of Gake et al., both in our own code, with the film's dielectric constants from perturbation theory in r²SCAN, at Γ in one to three of its cells.", "known_error": "In our tests, mostly on vacancies, H and main-group guests in oxides and nitrides, a site's thermodynamic level in HSE06 moved by 0.05 eV in VASP at the same structures (root mean square), by 0.2 in a cell four times as large, and by 0.2 with 60% more starts, which moved a mean of six sites by 0.1. Most hardly moved, and a few by 1 eV or more. Those starts moved HSE06's vertical levels by 0.4 eV, and formation energies in both HSE06 and r²SCAN by 0.2, apart from two sites in Si₃N₄. Where we compared them, HSE06's gaps of such cells lay from about 1.5 eV under measured ones (SiO₂ and AlN) to about 1 over (Nb₂O₅), so whether a level near an edge is in a real film's gap isn't settled.", "check_against_measurements": "In HSE06, eleven vertical levels in amorphous oxides were 0.9 eV from measured absorption, photoemission and detrapping energies (root mean square), which misses our bar of 0.6, though an absorption also has the attraction that these leave out. The error in a change was 1.2 eV, against 2.1 for predicting none. HSE06's thermodynamic levels in two silicate glasses failed against redox potentials in melts: under 80% of pairs were in order, and changes were worse than predicting none. A melt compensates each charge and these cells don't, and the errors follow the defect's charge, by about 1 eV for each unit.", "definitions": "A level is the Fermi level at which two relaxed charges are equal in energy, whatever barrier lies between them. A vertical level keeps the atoms of its first charge, and has no attraction between electron and hole. Each method's edges are its own highest filled and lowest empty levels of the same cell with nothing added. They can be tail states, and they and the film's own traps can lie on the miscoordinated atoms that a fast quench leaves. U is the level at which a charge gains an electron less that at which it loses one. It is given only at sites where every carrier is on or beside the defect, so its mean needn't be the difference of the mean levels. A carrier counts as spread if under about half of it lies in a sphere of 15 atoms' volume. So small a cell can't hold a shallow, hydrogen-like state. A state with no unpaired electron is spin-restricted. Each method has its own state of each charge, which is the lowest that it found, except that one with a spread carrier has to be 0.7 eV lower to count, and one with a carrier trapped elsewhere 0.5 eV. Charges that weren't tried can be lower, as the film itself can trap further carriers. A bond is any contact within 0.45 Å of the covalent radii's sum that no third atom bridges at over 80°. Formation energies have the Fermi level at the method's own valence edge, and exchange atoms with Cl₂ molecules. They leave out what the glass itself gained, where undoing the defect shows a gain.", "charges_tried": ["+1", "0", "−1"], "sites": 6, "levels": [{"charges": "+1/0", "above_valence_edge_in_hse06_ev": {"mean": 2.13, "standard_deviation": 0.24, "sites": 6}, "below_conduction_edge_in_hse06_ev": {"mean": 3.35, "standard_deviation": 0.22, "sites": 6}, "above_valence_edge_by_site_in_hse06_ev": [2.42, 1.96, 1.82, 2.41, 2.08, 2.11], "above_valence_edge_where_all_carriers_are_on_or_beside_the_defect_in_hse06_ev": {"mean": 2.14, "standard_deviation": 0.27, "sites": 5}, "above_valence_edge_in_r2scan_ev": {"mean": 1.2, "standard_deviation": 0.23, "sites": 6}, "notes_on_hse06": ["At 1 of the 6 sites the spin changes on the atoms beside the Cl, and hardly on the Cl itself.", "At 1 of the 6 sites a carrier lies mainly on the film's atoms beyond the defect's first neighbours at charge +1 and 0, in a trap that the film has anyway or that the defect made."]}, {"charges": "0/−1", "above_valence_edge_in_hse06_ev": {"mean": 1.19, "standard_deviation": 0.32, "sites": 6}, "below_conduction_edge_in_hse06_ev": {"mean": 4.3, "standard_deviation": 0.39, "sites": 6}, "above_valence_edge_by_site_in_hse06_ev": [1.59, 0.88, 1.1, 1.17, 1.55, 0.84], "above_valence_edge_where_all_carriers_are_on_or_beside_the_defect_in_hse06_ev": {"mean": 1.12, "standard_deviation": 0.3, "sites": 5}, "above_valence_edge_in_r2scan_ev": {"mean": 0.52, "standard_deviation": 0.32, "sites": 6}, "notes_on_hse06": ["At 1 of the 6 sites the spin changes on the atoms beside the Cl, and hardly on the Cl itself.", "At 1 of the 6 sites a carrier lies mainly on the film's atoms beyond the defect's first neighbours at charge 0, in a trap that the film has anyway or that the defect made."]}, {"charges": "+1/−1", "above_valence_edge_in_hse06_ev": {"mean": 1.66, "standard_deviation": 0.24, "sites": 6}, "below_conduction_edge_in_hse06_ev": {"mean": 3.83, "standard_deviation": 0.28, "sites": 6}, "above_valence_edge_by_site_in_hse06_ev": [2.0, 1.42, 1.46, 1.79, 1.81, 1.48], "above_valence_edge_where_all_carriers_are_on_or_beside_the_defect_in_hse06_ev": {"mean": 1.63, "standard_deviation": 0.26, "sites": 5}, "above_valence_edge_in_r2scan_ev": {"mean": 0.86, "standard_deviation": 0.24, "sites": 6}, "notes_on_hse06": ["At 1 of the 6 sites a carrier lies mainly on the film's atoms beyond the defect's first neighbours at charge +1, in a trap that the film has anyway or that the defect made."]}], "vertical_levels": [{"from_charge": "+1", "to_charge": "0", "above_valence_edge_in_hse06_ev": {"mean": 5.12, "standard_deviation": 0.33, "sites": 3}, "below_conduction_edge_in_hse06_ev": {"mean": 0.38, "standard_deviation": 0.15, "sites": 3}, "above_valence_edge_by_site_in_hse06_ev": [null, 5.43, 4.77, null, null, 5.15], "notes_on_hse06": ["At 3 of the 6 sites there is no value, as a carrier lay away from the defect, the orbital nearest the gap wasn't the defect's, the changed state wasn't found on it, or a calculation failed. The mean leaves such sites out."]}, {"from_charge": "0", "to_charge": "+1", "above_valence_edge_in_hse06_ev": {"mean": -0.26, "sites": 1}, "below_conduction_edge_in_hse06_ev": {"mean": 5.92, "sites": 1}, "above_valence_edge_by_site_in_hse06_ev": [null, -0.26, null, null, null, null], "notes_on_hse06": ["At 5 of the 6 sites there is no value, as a carrier lay away from the defect, the orbital nearest the gap wasn't the defect's, the changed state wasn't found on it, or a calculation failed. The mean leaves such sites out.", "At 1 of the 6 sites it lies within the valence band."]}, {"from_charge": "0", "to_charge": "−1", "above_valence_edge_in_hse06_ev": {"mean": 2.97, "standard_deviation": 0.29, "sites": 5}, "below_conduction_edge_in_hse06_ev": {"mean": 2.55, "standard_deviation": 0.21, "sites": 5}, "above_valence_edge_by_site_in_hse06_ev": [3.24, 3.28, 2.76, 2.95, null, 2.63], "notes_on_hse06": ["At 1 of the 6 sites there is no value, as a carrier lay away from the defect, the orbital nearest the gap wasn't the defect's, the changed state wasn't found on it, or a calculation failed. The mean leaves such sites out."]}, {"from_charge": "−1", "to_charge": "0", "above_valence_edge_in_hse06_ev": {"mean": 0.13, "standard_deviation": 0.16, "sites": 2}, "below_conduction_edge_in_hse06_ev": {"mean": 5.32, "standard_deviation": 0.04, "sites": 2}, "above_valence_edge_by_site_in_hse06_ev": [0.24, null, 0.02, null, null, null], "notes_on_hse06": ["At 4 of the 6 sites there is no value, as a carrier lay away from the defect, the orbital nearest the gap wasn't the defect's, the changed state wasn't found on it, or a calculation failed. The mean leaves such sites out."]}], "u_by_charge_in_hse06_ev": {"0": {"mean": -1.03, "standard_deviation": 0.25, "sites": 5}}, "states_in_hse06": [{"charge": "+1", "sites_by_where_its_carriers_lie": {"on or beside the defect": 5, "some trapped elsewhere in the film": 1}, "sites_where_it_is_the_lowest_of_the_charges_tried_somewhere_in_the_gap": 6, "sites_by_unpaired_electrons": {"0": 6}, "sites_with_a_new_bond_between_anions": {"Cl–O": 4, "O–O": 2}, "the_guests_spin_and_bonds_are_of": "the 5 of these sites with no carrier elsewhere", "bonds_of_the_added_Cl": {"Sc": {"mean_number": 2.8, "mean_length_angstrom": 2.73}, "O": {"mean_number": 0.8, "mean_length_angstrom": 1.67}}, "formation_energy_in_hse06_ev": {"mean": -0.22, "standard_deviation": 0.55, "sites": 6}, "formation_energy_in_r2scan_ev": {"mean": 0.28, "standard_deviation": 0.52, "sites": 6}}, {"charge": "0", "sites_by_where_its_carriers_lie": {"on or beside the defect": 5, "some trapped elsewhere in the film": 1}, "sites_where_it_is_the_lowest_of_the_charges_tried_somewhere_in_the_gap": 0, "sites_by_unpaired_electrons": {"1": 6}, "sites_by_element_with_most_spin": {"O": 6}, "the_guests_spin_and_bonds_are_of": "the 5 of these sites with no carrier elsewhere", "spin_on_the_added_Cl_where_the_state_has_unpaired_electrons": {"mean": 0.22, "standard_deviation": 0.06, "sites": 5}, "bonds_of_the_added_Cl": {"Sc": {"mean_number": 4.0, "mean_length_angstrom": 2.7}}, "formation_energy_in_hse06_ev": {"mean": 1.91, "standard_deviation": 0.43, "sites": 6}, "formation_energy_in_r2scan_ev": {"mean": 1.48, "standard_deviation": 0.45, "sites": 6}}, {"charge": "−1", "sites_where_it_is_the_lowest_of_the_charges_tried_somewhere_in_the_gap": 6, "sites_by_unpaired_electrons": {"0": 6}, "bonds_of_the_added_Cl": {"Sc": {"mean_number": 4.3, "mean_length_angstrom": 2.66}}, "formation_energy_in_hse06_ev": {"mean": 3.09, "standard_deviation": 0.49, "sites": 6}, "formation_energy_in_r2scan_ev": {"mean": 1.99, "standard_deviation": 0.53, "sites": 6}}], "film": {"cells": 6, "atoms_in_a_cell": {"O": 63, "Sc": 42}, "atoms_of_all_its_cells_by_number_of_bonds_in_r2scan": {"O": {"3": 54, "4": 289, "5": 35}, "Sc": {"5": 50, "6": 171, "7": 31}}, "density_in_r2scan_rvv10_g_per_cm3": 3.82, "static_dielectric_constant_in_r2scan": 20.23, "electronic_dielectric_constant_in_r2scan": 4.37, "gap_in_hse06_ev": 5.48, "gap_in_r2scan_ev": 4.2, "cells_found_to_trap_one_hole_stably_with_nothing_added_in_hse06": "6 of 6", "level_of_that_hole_above_valence_edge_in_hse06_ev": {"mean": 0.9, "standard_deviation": 0.07, "sites": 6}, "cells_found_to_trap_one_electron_stably_with_nothing_added_in_hse06": "6 of 6", "level_of_that_electron_above_valence_edge_in_hse06_ev": {"mean": 4.99, "standard_deviation": 0.14, "sites": 6}}, "run_times": ["a batch of r²SCAN relaxations in our DFT code, 119 runs (105 to 106 atoms): 13 to 593 s each on 16 vCPUs (AMD EPYC, Intel Xeon).", "a batch of HSE06 relaxations in our DFT code, 33 runs (2 to 106 atoms): 10 to 312 s each on 16 vCPUs (AMD EPYC).", "a batch of HSE06 single points in our DFT code, 5 runs (106 atoms): 117 to 207 s each on 16 vCPUs (AMD EPYC)."]}